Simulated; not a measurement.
{"formula": "Li2BaTiS4", "space_group": "I-42m", "property": "spin–orbit splittings at the band edges", "method": {"name": "r²SCAN with spin–orbit coupling", "program": "dft", "known_error": "In our tests on 11 semiconductors with no atom heavier than tellurium, r²SCAN's split-off energies were typically 5% under the measured ones (in Carrier and Wei, arXiv:cond-mat/0403409), while its gaps are usually too narrow, and its spin splittings have had only one test against measurement (Sakano et al., arXiv:1205.3005)."}, "notes": ["The bands, and so the gap, were made self-consistent with spin–orbit coupling, with no atom moved.", "Coordinates of k are in the reciprocal axes of the conventional cell.", "The remaining notes are on the crystal's structure and ground state.", "The gap in r²SCAN is typically 20 to 30% too narrow, by our tests."], "structure": {"cell": {"a": 6.698, "c": 8.232}, "sites": [["Li", "4d", 0, 0.5, 0.25], ["Ba", "2a", 0, 0, 0], ["Ti", "2b", 0, 0, 0.5], ["S", "8i", 0.1941, 0.1941, 0.3387]], "relaxed_in": "r²SCAN", "starting_structure": "a calculated one from the Alexandria database"}, "values": {"r²SCAN_gap_without_the_coupling_eV": 2.4, "r²SCAN_gap_with_the_coupling_eV": 2.4, "valence_top_at": "zone-boundary point k = (0, 0, 1)", "conduction_bottom_at": "zone-boundary point k = (0, 0, 1)", "valence_spin_splitting_meV": 0, "valence_spin_splitting_coefficient_α_eV_Å": "under 0.05", "conduction_spin_splitting_meV": 0, "conduction_spin_splitting_coefficient_α_eV_Å": "under 0.05"}, "ground_state": {"method": "r²SCAN", "program": "dft", "energy_above_hull_meV_per_atom": 19, "magnetic_order": "none"}, "notes_on_the_results": {"notes": ["Without the coupling, neither edge is a threefold level that lies clear of the other bands, so no split-off energy is given.", "Spins at the valence edge: the band's two branches lie within 1 meV of each other. Near the zone-boundary point k = (0, 0, 1) they have no splitting that is linear in k, or one with a coefficient under 0.05 eV Å. The fit gives about 0.049, which is too small to be resolved here.", "Spins at the conduction edge: the band's two branches lie within 1 meV of each other. Near the zone-boundary point k = (0, 0, 1) they have no splitting that is linear in k, or one with a coefficient under 0.05 eV Å."]}, "run_times": {"this_property": ["r²SCAN+SOC single point with band energies (8 atoms, 75 k-points, with a search for the band edges over many further k-points): 17 s on 16 vCPUs (Intel Xeon)."]}}